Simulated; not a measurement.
{"material": "amorphous SiO₂/largely crystalline HfO₂ with an oxide layer of 75% Sr and 25% Lu", "family": "dipole layers between amorphous silica and largely crystalline hafnia", "design": {"dopant": "Sr", "codopant": "Lu", "share": 25}, "added_cations_1e14_per_cm2": {"Lu": 1.81, "Sr": 5.44}, "method": "Learned potentials made this structure. NEP89 quenched the two films, and PET-MAD relaxed them, and then, with every mass set to 25 u, melted the middle of the stack at 5000 K, held it at 3200 K for 4.5 ps, cooled it to 1400 K in 9 ps and then to 100 K, and relaxed it. r²SCAN at 500 eV (PAW, Γ point, dipole correction) then relaxed it for up to 12 steps, towards 0.12 eV/Å. Atoms tagged 0 stayed where the potentials put them, and those tagged 2 moved as one body. The undoped stacks' and crystalline oxides' values were calculated beforehand in the DFT code, with the same PAW files. A threshold shift is the vacuum step of a blank, which is the same stack with a layer of HfO₂, less this stack's.", "check_against_measurements": "This method missed its check: for six elements, differences between mean shifts were 0.32 V off, where 0.25 was allowed and predicting no change gives 0.44. That supports a large change's direction, and not its size. The other quantities are unchecked. No measured shift was compared for Lu. Measured with Sr alone, in other stacks: the most negative of five caps of unknown dose (Kirsch et al., Applied Physics Letters, 2008), whose shifts were 0.25 to 0.6 V in size (Sivasubramani et al., VLSI Symposium 2007).", "limits": "There is no silicon channel, gate metal or fixed charge, and the layer was put at the interface by hand. The potentials have no explicit long-range electrostatics. PET-MAD's energies favour large dipoles more than r²SCAN's do, so it probably exaggerates differences between layers. The slab's free faces can set its gap. The melt's height is fixed by an assumed volume for each oxide, which the added thickness mostly repeats.", "note": "This is one small glass. Its step scatters from glass to glass by 0.6 to 1.2 V, depending on the layer, so only the mean of many is a prediction. A state's shares are as the DFT code divides it among the atoms, and another division would give other shares.", "zero_of_the_shifts": "The blank only adds HfO₂ to HfO₂, which should shift nothing, yet its vacuum step lies 0.26 ± 0.05 V from that of the stack with no layer, for an unknown cause. So the zero of these shifts is unsure by about that much, and those from the blank were mostly more negative than the measured ones.", "threshold_shift_of_all_cells_V": {"mean": -1.041, "standard_error": 0.085, "cells": 128, "mean_from_the_stack_with_no_layer": -0.776}, "r2SCAN": {"vacuum_step_hafnia_less_silica_eV": -0.404, "slab_gap_eV": 4.126, "highest_filled_state_shares": {"O": 0.94, "Si": 0.03, "Hf": 0.0, "Lu": 0.01, "Sr": 0.01}, "lowest_empty_state_shares": {"O": 0.44, "Si": 0.01, "Hf": 0.54, "Lu": 0.0, "Sr": 0.01}, "threshold_shift_V": -1.454, "largest_force_left_eV_per_angstrom": 0.841, "dopants": {"Lu": {"effective_coordination_number": 4.99, "oxygen_bond_angstrom": 2.167, "share_of_its_oxygens_on_Si": 0.44, "share_of_its_oxygens_on_Hf": 0.44}, "Sr": {"effective_coordination_number": 5.15, "oxygen_bond_angstrom": 2.547, "share_of_its_oxygens_on_Si": 0.65, "share_of_its_oxygens_on_Hf": 0.35}}, "Si_O_Si_bridges": 41, "oxygens_on_one_Si": 14, "O_O_bonds": 0}, "structure_from_the_learned_potentials": {"cell_angstrom": [10.5, 10.5, 29.0], "elements": "O O Si O Si O O O O O Si Si O O O O O O O Si O O Si O O O O O Si O O O O Si O Si O Si O O Si O O O Si O O O Si O Si Si Si Si Si O O O O O O O O O Si Si Si Si O Si O Si Hf O O O Hf Hf O O O O O O Hf Hf O O O O O O O O O O O O O O O Hf Hf O O Hf Hf O O Hf Hf O O O Hf O O Hf Hf Hf O Hf O O O O O Hf O O Hf Hf O Hf O O O O Hf Hf O O Hf Hf O O Lu Sr Sr O Sr O Sr Sr O Lu O O O O Sr", "tags": "00010011011110000011101100110101000001010110010010111111110011111000000011221221212122212111122122222211211112222122112211212112221121111212111211111111111111111", "positions_angstrom": [[3.497, 2.172, 6.24], [4.709, 10.22, 8.567], [0.591, 2.062, 8.601], [7.509, 2.639, 9.301], [2.102, 1.363, 6.25], [1.678, 7.81, 5.142], [0.89, 2.169, 10.186], [4.75, 1.716, 12.989], [9.574, 1.588, 8.258], [8.704, 0.697, 10.551], [6.719, 3.971, 9.708], [9.891, 6.478, 13.724], [5.391, 3.642, 10.552], [1.025, 2.388, 5.584], [9.637, 4.157, 6.332], [4.038, 8.484, 5.794], [7.383, 0.137, 8.209], [5.687, 0.768, 6.4], [4.484, 8.103, 11.107], [4.211, 4.436, 11.349], [9.866, 6.058, 10.35], [10.448, 8.305, 8.875], [4.634, 1.002, 9.545], [7.514, 4.915, 10.805], [1.365, 6.654, 7.522], [8.922, 6.267, 7.953], [8.046, 7.538, 10.099], [2.287, 7.789, 9.81], [2.509, 8.99, 5.9], [8.499, 6.445, 12.659], [2.26, 10.498, 5.374], [3.199, 1.016, 10.238], [4.19, 7.248, 8.17], [8.236, 1.189, 9.077], [9.948, 6.637, 5.607], [6.011, 10.142, 7.541], [7.526, 5.428, 5.913], [3.839, 7.244, 9.867], [5.747, 3.474, 6.314], [4.965, 7.514, 13.851], [4.978, 2.168, 6.854], [0.758, 6.675, 12.878], [9.626, 7.891, 14.476], [4.911, 2.234, 8.497], [9.001, 5.64, 6.461], [5.766, 9.742, 12.786], [5.216, 6.1, 6.274], [1.629, 1.094, 7.798], [8.84, 1.314, 12.096], [0.963, 3.523, 7.961], [4.539, 8.593, 12.758], [9.37, 7.15, 9.19], [4.64, 1.024, 17.246], [2.237, 1.939, 11.126], [8.362, 6.256, 11.093], [3.838, 5.695, 10.341], [3.188, 9.355, 13.306], [1.775, 1.3, 12.492], [6.573, 4.87, 8.367], [2.074, 9.091, 7.452], [7.276, 1.466, 12.652], [5.764, 0.83, 10.662], [9.642, 0.355, 13.055], [5.787, 2.11, 16.817], [5.845, 0.799, 12.297], [6.244, 4.941, 6.76], [4.938, 7.596, 6.802], [1.471, 7.997, 8.448], [6.199, 8.6, 7.074], [1.042, 6.544, 5.923], [1.518, 5.007, 5.639], [0.704, 3.779, 6.359], [9.606, 9.13, 19.755], [2.53, 9.732, 18.001], [6.341, 6.447, 22.043], [9.841, 3.924, 21.853], [6.366, 3.944, 19.715], [8.091, 5.332, 22.335], [8.086, 9.211, 23.789], [10.102, 2.053, 17.858], [6.341, 3.923, 21.851], [8.187, 5.058, 20.198], [2.84, 6.446, 22.045], [0.978, 10.0, 15.416], [4.59, 5.333, 22.335], [1.089, 0.084, 22.321], [8.094, 6.772, 23.855], [8.091, 10.486, 20.18], [9.84, 1.204, 22.035], [8.25, 2.795, 15.589], [10.126, 7.277, 19.215], [7.866, 2.816, 18.923], [4.83, 2.711, 19.693], [4.588, 9.212, 23.793], [4.59, 6.771, 23.858], [1.03, 4.935, 20.083], [6.338, 9.175, 21.84], [4.589, 3.958, 23.804], [9.841, 6.449, 22.033], [4.588, 1.516, 23.85], [9.841, 9.178, 21.838], [6.341, 7.922, 23.426], [4.386, 6.362, 18.431], [4.51, 10.388, 20.289], [2.84, 9.173, 21.839], [8.275, 6.412, 18.463], [9.9, 3.557, 19.458], [1.12, 10.19, 20.158], [9.818, 4.972, 14.262], [1.089, 5.332, 22.334], [9.841, 7.92, 23.42], [1.091, 3.958, 23.806], [1.09, 1.516, 23.852], [5.72, 10.419, 17.961], [2.84, 7.921, 23.426], [2.839, 1.199, 22.034], [4.147, 7.183, 16.625], [6.286, 9.548, 19.684], [9.84, 2.665, 23.433], [6.34, 2.665, 23.432], [1.282, 2.432, 19.709], [1.233, 0.886, 18.38], [8.089, 3.958, 23.808], [8.338, 7.564, 16.859], [2.838, 3.922, 21.85], [4.913, 8.046, 19.389], [7.747, 8.079, 19.498], [4.588, 0.083, 22.319], [1.085, 6.771, 23.855], [6.34, 1.199, 22.037], [9.824, 8.961, 16.196], [3.04, 3.551, 19.648], [8.09, 1.516, 23.854], [3.054, 9.044, 19.772], [2.552, 7.194, 19.229], [6.331, 5.513, 18.285], [8.317, 10.382, 16.218], [1.089, 9.211, 23.792], [1.073, 6.16, 18.316], [8.09, 0.086, 22.32], [10.251, 9.869, 18.042], [4.509, 5.162, 20.2], [7.842, 1.708, 17.051], [2.84, 2.665, 23.429], [3.226, 1.691, 17.92], [4.599, 4.769, 12.834], [2.68, 8.804, 16.12], [0.808, 9.234, 12.816], [3.385, 5.147, 14.846], [9.351, 2.849, 12.277], [6.321, 8.681, 15.583], [9.83, 4.97, 18.029], [10.473, 2.306, 14.699], [0.575, 4.475, 11.8], [4.116, 0.127, 15.929], [3.176, 1.195, 14.196], [2.877, 4.872, 18.036], [2.338, 2.978, 14.804], [1.011, 7.448, 16.714], [2.839, 3.474, 11.261], [7.47, 3.917, 13.587]]}, "structure_after_r2SCAN": {"cell_angstrom": [10.5, 10.5, 29.0], "elements": "O O Si O Si O O O O O Si Si O O O O O O O Si O O Si O O O O O Si O O O O Si O Si O Si O O Si O O O Si O O O Si O Si Si Si Si Si O O O O O O O O O Si Si Si Si O Si O Si Hf O O O Hf Hf O O O O O O Hf Hf O O O O O O O O O O O O O O O Hf Hf O O Hf Hf O O Hf Hf O O O Hf O O Hf Hf Hf O Hf O O O O O Hf O O Hf Hf O Hf O O O O Hf Hf O O Hf Hf O O Lu Sr Sr O Sr O Sr Sr O Lu O O O O Sr", "tags": "00010011011110000011101100110101000001010110010010111111110011111000000011221221212122212111122122222211211112222122112211212112221121111212111211111111111111111", "positions_angstrom": [[3.497, 2.172, 6.24], [4.709, 10.22, 8.567], [0.591, 2.062, 8.601], [7.516, 2.65, 9.288], [2.102, 1.363, 6.25], [1.678, 7.81, 5.142], [0.878, 2.129, 10.173], [4.67, 1.742, 12.882], [9.574, 1.588, 8.258], [8.696, 0.7, 10.564], [6.732, 3.976, 9.708], [10.278, 6.581, 13.524], [5.392, 3.659, 10.542], [1.025, 2.388, 5.584], [9.637, 4.157, 6.332], [4.038, 8.484, 5.794], [7.383, 0.137, 8.209], [5.687, 0.768, 6.4], [4.635, 8.065, 10.892], [4.141, 4.427, 11.265], [9.914, 5.897, 10.252], [10.448, 8.305, 8.875], [4.649, 0.998, 9.529], [7.505, 4.905, 10.838], [1.365, 6.654, 7.522], [8.922, 6.267, 7.953], [8.183, 7.507, 10.214], [2.301, 7.829, 9.803], [2.509, 8.99, 5.9], [8.812, 6.236, 12.66], [2.26, 10.498, 5.374], [3.19, 0.959, 10.156], [4.19, 7.248, 8.17], [8.236, 1.189, 9.077], [9.948, 6.637, 5.607], [6.011, 10.142, 7.541], [7.526, 5.428, 5.913], [3.827, 7.205, 9.802], [5.747, 3.474, 6.314], [5.776, 7.282, 13.274], [4.978, 2.168, 6.854], [0.994, 6.696, 12.467], [10.017, 8.073, 14.065], [4.911, 2.234, 8.497], [9.001, 5.64, 6.461], [5.695, 9.744, 12.709], [5.216, 6.1, 6.274], [1.629, 1.094, 7.798], [8.815, 1.227, 12.175], [0.963, 3.523, 7.961], [4.829, 8.314, 12.545], [9.425, 7.09, 9.212], [4.746, 1.098, 16.733], [2.256, 1.89, 11.05], [8.483, 6.158, 11.129], [3.75, 5.658, 10.251], [3.394, 8.623, 13.294], [1.806, 1.142, 12.356], [6.573, 4.87, 8.367], [2.074, 9.091, 7.452], [7.23, 1.408, 12.679], [5.774, 0.857, 10.636], [9.565, 0.14, 13.077], [5.712, 2.247, 16.12], [5.789, 0.793, 12.272], [6.244, 4.941, 6.76], [4.938, 7.596, 6.802], [1.471, 7.997, 8.448], [6.199, 8.6, 7.074], [1.042, 6.544, 5.923], [1.518, 5.007, 5.639], [0.704, 3.779, 6.359], [9.818, 9.205, 19.119], [2.667, 9.775, 17.431], [6.554, 6.495, 21.418], [10.054, 3.972, 21.228], [6.583, 4.112, 19.132], [8.304, 5.38, 21.71], [8.3, 9.259, 23.164], [10.398, 2.264, 17.262], [6.554, 3.971, 21.226], [8.425, 5.177, 19.561], [3.054, 6.494, 21.419], [1.283, 10.241, 14.979], [4.803, 5.381, 21.71], [1.302, 0.132, 21.696], [8.307, 6.82, 23.23], [8.31, 10.555, 19.555], [10.053, 1.252, 21.41], [8.083, 3.254, 15.29], [10.384, 7.388, 18.549], [8.026, 2.9, 18.359], [5.084, 2.821, 19.022], [4.801, 9.26, 23.167], [4.804, 6.819, 23.233], [1.271, 4.969, 19.474], [6.551, 9.223, 21.214], [4.802, 4.006, 23.179], [10.054, 6.498, 21.408], [4.801, 1.564, 23.224], [10.054, 9.226, 21.212], [6.554, 7.97, 22.8], [4.626, 6.429, 17.792], [4.713, 10.434, 19.676], [3.054, 9.221, 21.213], [8.539, 6.554, 17.778], [10.119, 3.657, 18.86], [1.282, 10.221, 19.545], [10.502, 5.2, 14.266], [1.302, 5.38, 21.708], [10.054, 7.968, 22.795], [1.304, 4.006, 23.18], [1.303, 1.564, 23.226], [5.95, 10.691, 17.456], [3.054, 7.969, 22.801], [3.053, 1.247, 21.408], [4.514, 7.31, 16.037], [6.505, 9.632, 19.097], [10.054, 2.714, 22.808], [6.553, 2.713, 22.806], [1.484, 2.471, 19.182], [1.412, 0.953, 17.818], [8.302, 4.006, 23.182], [8.604, 7.888, 16.286], [3.052, 3.97, 21.225], [5.156, 8.167, 18.671], [7.97, 8.14, 18.897], [4.802, 0.131, 21.694], [1.299, 6.819, 23.23], [6.553, 1.247, 21.412], [9.823, 9.52, 15.46], [3.252, 3.585, 19.031], [8.303, 1.564, 23.228], [3.264, 9.082, 19.147], [2.824, 7.216, 18.662], [6.596, 5.647, 17.659], [8.292, 10.761, 15.626], [1.302, 9.259, 23.166], [1.344, 6.198, 17.731], [8.303, 0.134, 21.695], [10.357, 10.027, 17.378], [4.757, 5.249, 19.585], [7.668, 1.941, 16.571], [3.053, 2.713, 22.804], [3.356, 1.765, 17.403], [4.482, 4.758, 12.751], [2.881, 8.749, 15.541], [1.026, 9.242, 12.408], [3.033, 5.217, 14.64], [9.339, 2.751, 12.354], [6.453, 8.666, 15.125], [10.063, 5.066, 17.413], [10.365, 2.803, 14.767], [0.548, 4.348, 11.774], [4.266, 0.1, 15.507], [3.0, 1.305, 14.135], [3.121, 4.914, 17.437], [2.218, 3.069, 14.579], [1.598, 7.151, 16.062], [2.818, 3.422, 11.158], [6.797, 3.873, 13.365]]}, "run_times": ["melt and quench of 2 cells with the learned potential PET-MAD, 64 runs (161 atoms): 2,335 to 5,266 s each on 4 vCPUs (AMD EPYC, Intel Xeon).", "r²SCAN relaxation, 128 runs (161 atoms): 110 to 1,275 s each on 16 vCPUs (AMD EPYC, Intel Xeon).", "HSE06 single point, 4 runs (161 atoms): 382 to 676 s each on 16 vCPUs (AMD EPYC)."]}